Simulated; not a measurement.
{"material": "P6/mmm TaB₂(0001) on Fd-3m YIr₂(111)", "family": "joints between two conductors", "design": {"substrate": "YIr2", "film": "TaB2", "fit": 1}, "method": "One abrupt interface between two stoichiometric slabs in vacuum, at 0 K, with the film strained to the substrate. Indices are on the axes of each space group's standard setting. Each crystal was relaxed beforehand in r²SCAN+rVV10 in VASP. The learned potential PET-MAD ranked its faces and endings, and with D3 chose the arrangement, and but for magnetic metals and some other magnets set the film's thinning and inner displacements and each slab's far face, which DFT holds as they are. r²SCAN+rVV10 in our DFT code (PAW, 480 eV, dipole correction) relaxed up to 6 Å on each side of the interface, and the same atoms of each slab alone, for up to three pairs of endings. The values are those of the pair with the highest work of separation less the cost of its two cuts, which is the potential's less what the bare slabs gain in DFT.", "check_against_measurements": {"summary": "The works were compared with published values for 30 pairs. The 6 pairs of solid elements, whose values rest on estimated surface energies, were 0.27 J/m² off (root mean square), but the 24 of a metal on a carbide, nitride or boride, mostly measured as liquid drops and then raised by 28% (the median by which the solid metals' calculated surface energies exceed their liquids' measured surface tensions), were 1.3 J/m² too high on average, and their differences hardly beat predicting none (1.15 against 1.26 J/m²). The work functions of 41 faces, nearly all of elements, were 0.31 eV off, and 0.11 eV too low on average. Works between other compounds, and the distance, are unchecked. About a fifth of the library was added after this comparison: most of its magnets, ordered alloys and semimetals, every crystal of over 24 atoms, and those with Pr, Nd or a noble gas.", "properties": {"work of separation": {"bar": "missed, with an error in a change of 1.18 J/m², against a bar of 0.45 and 1.44 for predicting no change", "least_change_taken_as_resolved": "1.45 J/m²"}, "contact potential": {"bar": "missed, with an error in a change of 0.41 eV, against a bar of 0.30 and 0.82 for predicting no change", "least_change_taken_as_resolved": "0.45 eV"}}}, "warnings": ["Nothing tests how far the two crystals would react in time, or whether this interface could be grown. Other faces, endings or oxygen contents can give very different values."], "substrate": {"formula": "YIr2", "space_group": "Fd-3m", "lattice_lengths_A": [7.514, 7.514, 7.514], "face": "(111)", "cells_in_the_ending": 1, "outer_planes_before_relaxing": "Ir, Y at 0.5 Å, Ir₃ at 2.2 Å", "on_the_relaxed_bare_face": "each element's outermost atom lies at a depth of 0.0 Å for Ir and 0.4 Å for Y", "bare_work_function_eV": 3.52}, "film": {"formula": "TaB2", "space_group": "P6/mmm", "lattice_lengths_A": [3.082, 3.082, 3.31], "face": "(0001)", "cells_in_the_ending": 1, "outer_planes_before_relaxing": "B₂, Ta at 1.7 Å", "on_the_relaxed_bare_face": "each element's outermost atom lies at a depth of 0.0 Å for B and 1.7 Å for Ta", "note": "The lattice lengths are the unstrained crystal's, and the bare levels the strained film's.", "bare_work_function_eV": 6.34}, "fit": "3 cells of TaB₂(0001) on 1 of YIr₂(111), with [01-10] along [10-1], in 24.4 Å² and 54 atoms; the film is strained by −0.5% and −0.5% in the plane and +0.5% along its normal", "values": {"work_of_separation_J_per_m2": 4.87, "shortest_distance_across_A": 2.25, "contact_potential_eV": 2.82}, "standard_errors": {}, "definitions": {"work_of_separation_J_per_m2": "The energy to part the interface into two relaxed slabs, with the film still strained.", "shortest_distance_across_A": "The shortest distance between an atom of the substrate and one of the film.", "contact_potential_eV": "The film's work function less the substrate's, on the bare faces that join."}, "search": ["the learned potential PET-MAD, with D3's dispersion, relaxed 48 placings of 6 pairs of endings, and has a work of separation of 4.93 J/m² for this one", "YIr₂ ends, before relaxing and in one cell of its face, in Ir, Y at 0.5 Å, Ir₃ at 2.2 Å", "TaB₂ ends, before relaxing and in one cell of its face, in B₂, Ta at 1.7 Å"], "other_endings": ["in the same DFT with TaB₂ ending in Ta, B₂ at 1.7 Å, which ranks 0.46 J/m² behind: contact potential +1.39 eV and work of separation 4.47 J/m², with a bare work function of 4.91 eV for TaB₂ and Ta–Ir nearest across (its joined cell's furthest atom, of Ta, moved 0.11 Å)", "in the same DFT with YIr₂ ending in Y, Ir at 0.5 Å, Y at 1.1 Å, Ir₃ at 2.7 Å, which ranks 0.51 J/m² behind: contact potential +2.49 eV and work of separation 4.50 J/m², with a bare work function of 3.85 eV for YIr₂ and B–Ir nearest across (its joined cell's furthest atom, of Ir, moved 0.56 Å)"], "bonding": "shortest distance across 2.25 Å (B–Ir, the film's atom first); contacts within 1.17 times their covalent radii and 0.7 Å of both atoms' shortest: B–Ir 24.5 per nm² at 2.25 Å, B–Y 24.5 per nm² at 2.67–2.68 Å", "structure": {"cell_A": [[5.313, 0.0, 0.0], [-2.656, 4.601, 0.0], [0.0, 0.0, 38.4]], "symbols": "Y Ir Ir Ir Y Ir Y Ir Ir Ir Y Ir Y Ir Ir Ir Y Ir Ta B B Ta B B Ta B B Ta B B Ta B B Ta B B Ta B B Ta B B Ta B B Ta B B Ta B B Ta B B", "substrate_atoms": 18, "positions_from_the_learned_potential_A": [[0.01, 3.06, 6.62], [4.02, 0.75, 8.04], [1.31, 0.74, 8.04], [2.66, 3.1, 8.03], [0.0, 3.07, 9.76], [2.66, 1.53, 10.16], [-2.66, 4.6, 10.75], [1.33, 2.3, 12.35], [-1.33, 2.3, 12.35], [2.66, 0.0, 12.35], [-2.65, 4.6, 14.05], [0.0, 3.07, 14.52], [2.66, 1.53, 15.07], [-1.33, 3.83, 16.69], [1.32, 3.83, 16.68], [-0.01, 1.54, 16.68], [2.65, 1.54, 18.28], [5.31, 0.0, 18.94], [-0.01, 3.07, 31.78], [4.42, 1.54, 30.22], [3.53, 3.07, 30.22], [-0.01, 3.07, 28.56], [4.42, 1.54, 26.9], [3.53, 3.07, 26.9], [-0.01, 3.07, 25.23], [4.42, 1.54, 23.59], [3.53, 3.08, 23.59], [-0.01, 3.07, 21.96], [4.41, 1.57, 20.29], [-1.75, 3.04, 20.29], [5.3, 0.0, 31.78], [1.76, 3.07, 30.22], [3.53, 0.0, 30.22], [5.3, 0.0, 28.56], [1.76, 3.07, 26.9], [3.53, 0.0, 26.9], [5.3, 0.0, 25.23], [1.76, 3.08, 23.59], [3.54, 0.0, 23.59], [5.3, 0.0, 21.93], [1.74, 3.04, 20.28], [0.84, 4.6, 20.29], [2.65, 1.54, 31.78], [1.76, 0.0, 30.22], [0.87, 1.54, 30.22], [2.65, 1.54, 28.56], [1.76, 0.0, 26.9], [0.88, 1.54, 26.9], [2.65, 1.54, 25.23], [1.76, 0.0, 23.59], [0.87, 1.54, 23.59], [2.65, 1.54, 21.97], [-0.86, 4.6, 20.29], [0.89, 1.57, 20.29]], "relaxed_positions_A": [[0.01, 3.06, 6.62], [4.02, 0.75, 8.04], [1.31, 0.74, 8.04], [2.66, 3.1, 8.03], [0.0, 3.07, 9.76], [2.66, 1.53, 10.16], [-2.66, 4.6, 10.75], [1.33, 2.3, 12.35], [-1.33, 2.3, 12.35], [2.66, 0.0, 12.35], [-2.66, 4.6, 14.08], [0.0, 3.07, 14.5], [2.66, 1.53, 15.08], [-1.32, 3.83, 16.69], [1.29, 3.82, 16.71], [-0.0, 1.57, 16.71], [2.65, 1.53, 18.29], [5.31, 0.0, 18.95], [-0.01, 3.07, 31.8], [4.42, 1.53, 30.25], [3.53, 3.07, 30.25], [-0.01, 3.07, 28.59], [4.42, 1.54, 26.92], [3.54, 3.07, 26.92], [-0.01, 3.07, 25.26], [4.42, 1.53, 23.6], [3.53, 3.07, 23.6], [-0.01, 3.07, 21.97], [4.41, 1.56, 20.3], [-1.76, 3.05, 20.3], [5.31, 0.0, 31.8], [1.76, 3.07, 30.25], [3.53, 0.0, 30.25], [5.31, -0.0, 28.59], [1.77, 3.07, 26.92], [3.54, 0.0, 26.92], [5.31, 0.0, 25.26], [1.77, 3.07, 23.6], [3.54, 0.0, 23.6], [5.31, 0.0, 21.94], [1.75, 3.05, 20.3], [0.85, 4.6, 20.3], [2.65, 1.53, 31.8], [1.76, 0.0, 30.25], [0.88, 1.54, 30.25], [2.65, 1.53, 28.59], [1.77, 0.0, 26.92], [0.88, 1.54, 26.92], [2.65, 1.54, 25.26], [1.76, 0.0, 23.6], [0.88, 1.53, 23.6], [2.65, 1.54, 21.99], [-0.86, 4.6, 20.3], [0.89, 1.56, 20.3]], "largest_force_eV_per_A": 0.012}, "run_times": ["structure search with the learned potential PET-MAD and D3 (54 atoms): 99 s on 16 vCPUs (AMD EPYC).", "r²SCAN+rVV10 relaxation of a slab in our DFT code, 2 runs (18 to 54 atoms): 82 to 193 s each on 16 vCPUs (AMD EPYC).", "r²SCAN+rVV10 single point of a slab in our DFT code, 2 runs (18 to 54 atoms): 58 to 316 s each on 16 vCPUs (AMD EPYC).", "r²SCAN+rVV10 relaxation of a slab in our DFT code, 5 runs (18 to 54 atoms): 32 to 89 s each on 16 vCPUs (AMD EPYC).", "r²SCAN+rVV10 single point of a slab in our DFT code, 5 runs (18 to 54 atoms): 27 to 214 s each on 16 vCPUs (AMD EPYC, Intel Xeon)."]}